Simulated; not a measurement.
{"formula": "Sc3RhC4", "space_group": "C2/m", "property": "surface energy and work function", "of": {"face": "(0 1 0)", "termination": "Sc, with 2 C at 0.74 Å beneath it as cut"}, "method": {"name": "r²SCAN on a slab", "program": "dft", "known_error": "In our r²SCAN tests, work functions were 0.2 eV too low on average and up to 0.7 (37 faces of 16 crystals), and five elements' mean surface energies within 21% of measurement; compounds' are untested."}, "notes": ["The surface stress is rough: in our test on one face of a metal, it went from 0.8 to 1.9 N/m with the mesh and the thickness.", "The slab is bare and stoichiometric. A learned potential (PET-OMat) chose its cut and starting positions, from which r²SCAN relaxed it. A reconstruction may have been missed, and no other thickness was tried."], "structure": {"cell": {"a": 5.606, "b": 12.25, "c": 5.605, "beta": 105.58}, "sites": [["Sc", "4g", 0, 0.1886, 0], ["Sc", "4h", 0, 0.3103, 0.5], ["Sc", "4i", 0.2399, 0, 0.7605], ["Rh", "4i", 0.2705, 0, 0.2708], ["C", "8j", 0.0785, 0.1286, 0.418], ["C", "8j", 0.0817, 0.3708, 0.9216]], "relaxed_in": "r²SCAN", "starting_structure": "a measured one from the Crystallography Open Database", "slab": {"atoms": 32, "thickness_A": 12.3, "surface_cell": {"a": 5.61, "b": 5.61, "gamma": 105.6}}}, "values": {"surface_energy_J_per_m2": 1.93, "work_function_eV": 2.0, "tensile_surface_stress_averaged_over_directions_N_per_m": 2.1, "outer_atoms_move_out_from_slab_middle_A": {"Sc": -0.11}}, "ground_state": {"method": "r²SCAN", "program": "dft", "energy_above_hull_meV_per_atom": 0, "magnetic_order": "none"}, "notes_on_the_results": {"notes": ["The cut breaks 26.4 Sc–C (2.34 Å) and 26.4 Sc–Sc (3.17 to 3.18 Å) bonds per nm², for the two new faces together."]}, "run_times": {"this_property": ["The learned potential PET-OMat, first guess at the structure, which DFT may not use (16 atoms): 8 s on 4 vCPUs (Intel Xeon).", "The learned potential PET-OMat, screening and relaxations of candidate slabs, 3 runs (at most 112 atoms): from 54 s (1 face) to 8.3 min (15 faces) on 16 vCPUs (AMD EPYC), summing to 10 min.", "r²SCAN relaxation in a fixed cell, 2 runs (cell with vacuum): 56 s (48 atoms, 42 k-points, 7 steps) and 63 s (32 atoms, 49 k-points, 6 steps) on 16 vCPUs.", "r²SCAN relaxation in a fixed cell, 2 runs (cell with vacuum): 5 s (32 atoms, 49 k-points, 6 steps) and 6 s (48 atoms, 42 k-points, 8 steps) on one H100 GPU.", "r²SCAN relaxation in a fixed cell (32 atoms, 49 k-points, cell with vacuum, 8 steps): 2.7 min on 4 vCPUs (Intel Xeon 6975P-C).", "r²SCAN single point, 3 runs (cell with vacuum): from 62 s to 94 s (both of those: 48 atoms, 90 k-points) on 16 vCPUs, summing to 3.8 min.", "r²SCAN single point, 4 runs: from 1.7 min (16 atoms, 1,100 k-points) to 4.2 min (32 atoms, 100 k-points, cell with vacuum) on 4 vCPUs, summing to 12 min.", "r²SCAN single point (16 atoms, 1,300 k-points): 3 s on one H100 GPU.", "Together these used 5.3 vCPU-hours and 14 s of an H100.", "These runs were for 5 cuts of its faces together."]}}